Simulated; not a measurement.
{"formula": "Ba8PdZn2", "space_group": "C2/m", "property": "orbital make-up of the electronic states", "method": {"name": "r²SCAN, with Löwdin's projections of the states", "program": "our DFT code", "known_error": "In our tests on 61 crystals, our DFT code and VASP agreed within 0.05 eV on a centre and 1 point on a share nine times in ten, but another choice of orbitals often changes a share by 10 to 60% of itself, and typically moves a centre by 0.1 eV, or by 0.3 for an early metal's d and 0.7 for a metal's p."}, "notes": ["Our DFT code projects the states on free atoms' orbitals, made orthogonal by Löwdin's method, and our own script averages over energy, so counts and shares are approximate.", "A shell's centre is the mean energy of the middle 80% of its filled states, over all its element's atoms, and its marks are the means around their 10% and 90% points. Its count includes its share of the bonds, so a formally empty shell has one too.", "In our tests against measurement (in arXiv:1505.05245 and arXiv:2007.11150), r²SCAN put the d states of Zn and Cd 1.6 to 3.2 eV too high.", "Energies are from the Fermi level, and states are counted down to −12 eV, or −17 for Ba 5p and Zn 3d. A shell may have gaps between its marks, so its centre is a mean and needn't be a level. Weight in a distant band can pull a mark far out, and the centre too.", "Densities of states are of both spins, and are converged to about 5%, except beside narrow peaks and in dips. Those at the Fermi level are averaged over about 0.1 eV, so beside a steep edge they take in its tail.", "The rest of the states lies in shells that aren't named, such as most elements' outer s, or in no orbital, as between the atoms. Most metals' empty p shells aren't projected on, so their neighbours' counts and shares take in part of that weight.", "The empty d shell of Ba is projected on for the shares, and not for the counts.", "The d shell of Ba is wide enough to take in part of the neighbours' states, so its weight at the Fermi level can be too high.", "These states are calculated without spin–orbit coupling, which would split Ba 5p."], "caution": "The crystal's structure or ground state is in some doubt; see the notes after the results.", "values": {"filled_shells": {"Ba 5p": {"electrons_per_atom": 6.0, "centre_eV": -14.46, "lower_mark_eV": -14.8, "upper_mark_eV": -14.1}, "Pd 4d": {"electrons_per_atom": 9.7, "centre_eV": -2.54, "lower_mark_eV": -2.6, "upper_mark_eV": -2.5}, "Zn 3d": {"electrons_per_atom": 10.0, "centre_eV": -7.07, "lower_mark_eV": -7.1, "upper_mark_eV": -7.0}}, "states_at_the_fermi_level_per_eV_per_atom": 0.84, "mean_states_per_eV_per_atom_in_ranges_from_the_fermi_level": {"−1.5 to 0 eV": 0.84, "−0.3 to 0 eV": 0.97, "0 to 0.3 eV": 0.99, "0 to 1.5 eV": 1.19}, "shares_at_the_fermi_level_percent": {"Ba 5d": 77, "Pd 4d": 1, "the rest": 21}, "states_at_the_fermi_level_per_eV_per_atom_of_its_element": {"Ba 5d": 0.9, "Pd 4d": 0.1, "Zn 3d": 0.004}}, "structure": {"cell": {"a": 21.441, "b": 5.797, "c": 7.877, "beta": 101.41}, "sites": [["Ba", "4i", 0.086, 0, 0.4051], ["Ba", "4i", 0.1575, 0, 0.9624], ["Ba", "4i", 0.2843, 0, 0.669], ["Ba", "4i", 0.4597, 0, 0.193], ["Pd", "2a", 0, 0, 0], ["Zn", "4i", 0.3034, 0, 0.2555]], "relaxed_in": "r²SCAN", "starting_structure": "a calculated one from the Alexandria database"}, "ground_state": {"method": "r²SCAN", "program": "our DFT code", "energy_above_hull_meV_per_atom": 76, "magnetic_order": "antiferromagnetic"}, "notes_on_the_results": {"notes": ["Within 1.5 eV of the Fermi level the density of states, per eV and atom and averaged over about 0.1 eV, is highest (1.69) at the upper end of that range. Within 1.5 eV of the Fermi level it is lowest (0.33) at the lower end of that range.", "The remaining notes are on the crystal's structure and ground state.", "Only some starts reach its moments, and DFT often gives such a metal moments that the real one lacks, so this one's may not be real."]}, "run_times": {"this_property": ["Our DFT code, r²SCAN single point with density of states, with its SCF unconverged, 2 runs (22 atoms, 147 k-points, 720-point k-mesh for the density of states, spin-polarised): 18 to 23 min each on 16 vCPUs (Intel Xeon).", "Our DFT code, r²SCAN single point with density of states, 2 runs (22 atoms, 147 k-points, 720-point k-mesh for the density of states, spin-polarised): 19 to 22 min each on 32 vCPUs (Intel Xeon).", "Together these used 33 vCPU-hours.", "Of these, the runs added for the analysis of the shells (methods run: r²SCAN) used 18 vCPU-hours.", "Of these, the runs added for the analysis of the Fermi level (methods run: r²SCAN) used 15 vCPU-hours.", "A calculation may also rest on runs that weren't added for it."]}}